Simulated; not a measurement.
{"formula": "Ga2Se2S", "space_group": "I4_1md", "property": "lattice thermal conductivity", "of": {"temperature_K": 600}, "method": {"name": "the phonons' Boltzmann equation with three-phonon, four-phonon and isotope scattering, and wave-like tunnelling between branches, on forces from r²SCAN+rVV10", "program": "The DFT code, phono3py 4.13 and FourPhonon 1.3, with our own scripts for the force constants", "known_error": "In our test of r²SCAN near 300 K on 7 crystals with such strongly damped phonons, it was typically a factor of 1.4 from the measured value, and mostly too low."}, "notes": ["The crystal is taken as perfectly ordered, and any mixing of its elements on one kind of site, as in a solid solution, would usually lower the conductivity, and greatly if their masses differ widely.", "The conductivity is a mean over directions, for the perfect lattice as it is at 0 K, whether or not that survives to this temperature.", "The force constants were fitted to the forces in 128 randomly displaced supercells, with Born charges found by perturbation theory with r²SCAN.", "The strongest bonds set the cubic forces' share, which says little of a loosely held atom.", "The carriers' medians are weighted by the heat that each mode carries, and that of the free path needn't be the product of the other two. These medians follow whichever modes still carry the heat, so more scattering can raise them.", "Branches are counted from the lowest at each wavevector.", "The phonons' mesh has 810 wavevectors, and a listed mode's share of the heat is that of all its equivalent wavevectors together. The modes nearest Γ also stand for the longer waves that the mesh misses, so their shares, and those of the lowest frequencies, depend on the mesh. The four-phonon rates are sampled at random, so the lifetime and share of a mode that is scattered mostly that way can be far off.", "Tunnelling between branches is in the conductivity, and is left out of the shares of the heat and of the medians.", "Wavevectors q are in the reciprocal axes of the conventional cell.", "The remaining notes are on the crystal's structure and ground state.", "The gap in r²SCAN+rVV10 is typically 20 to 30% too narrow, by our tests."], "caution": "Some of these results are doubtful; see the notes after them.", "values": {"conductivity_W_per_m_K": 1.2, "conductivity_by_axis_W_per_m_K": {"a": 1.3, "b": 1.3, "c": 1.0}, "isotopically_pure_conductivity_W_per_m_K": 1.2, "conductivity_in_100_nm_grains_W_per_m_K": 0.94, "conductivity_by_axis_within_one_100_nm_grain_W_per_m_K": {"a": 1.0, "b": 1.0, "c": 0.74}, "frequency_below_which_heat_is_carried_in_100_nm_grains_cm-1": {"50%": 35, "90%": 150}, "percent_of_heat_by_the_lowest_three_branches_in_100_nm_grains": 71, "lattice_thermal_diffusivity_mm2_per_s": 0.81, "isochoric_heat_capacity_MJ_per_m3_K": 1.51, "heat_carriers": {"median_free_path_nm": 22, "median_speed_km_per_s": 2.0, "median_lifetime_ps": 9.2, "percent_of_heat_capacity_that_carries_half_the_heat": 0.6}, "frequency_below_which_heat_is_carried_cm-1": {"50%": 29, "90%": 142}, "percent_of_heat_by_frequency_cm-1": {"0 to 20": 20, "20 to 40": 48, "40 to 60": 12, "60 to 80": 4, "80 to 100": 2, "100 to 120": 1, "120 to 140": 3, "140 to 160": 5, "over 160": 5}, "percent_of_heat_by_branch": {"1": 21, "2": 37, "3": 20, "4": 2, "5": 2, "6": 1, "7 to 30": 16}, "modes_that_carry_the_most_heat": [{"branch": 2, "at": "q = (1/9, 0, 0)", "equivalent_wavevectors": 4, "frequency_cm-1": 12, "speed_km_per_s": 2.2, "lifetime_ps": 110, "percent_of_heat": 7.2}, {"branch": 3, "at": "q = (1/9, 0, 1/5)", "equivalent_wavevectors": 8, "frequency_cm-1": 29, "speed_km_per_s": 3.6, "lifetime_ps": 15, "percent_of_heat": 4.9}, {"branch": 2, "at": "q = (1/9, 0, 1/5)", "equivalent_wavevectors": 8, "frequency_cm-1": 20, "speed_km_per_s": 2.4, "lifetime_ps": 25, "percent_of_heat": 3.6}, {"branch": 2, "at": "q = (1/9, 1/9, 0)", "equivalent_wavevectors": 4, "frequency_cm-1": 21, "speed_km_per_s": 2.7, "lifetime_ps": 44, "percent_of_heat": 3.5}, {"branch": 2, "at": "q = (1/9, 1/9, 1/5)", "equivalent_wavevectors": 8, "frequency_cm-1": 25, "speed_km_per_s": 2.5, "lifetime_ps": 25, "percent_of_heat": 3.2}, {"branch": 3, "at": "q = (0, 0, 1/5)", "equivalent_wavevectors": 2, "frequency_cm-1": 21, "speed_km_per_s": 3.4, "lifetime_ps": 35, "percent_of_heat": 3.0}, {"branch": 3, "at": "q = (1/9, 0, 0)", "equivalent_wavevectors": 4, "frequency_cm-1": 23, "speed_km_per_s": 4.3, "lifetime_ps": 12, "percent_of_heat": 2.8}, {"branch": 1, "at": "q = (1/9, 0, 1/5)", "equivalent_wavevectors": 8, "frequency_cm-1": 12, "speed_km_per_s": 1.9, "lifetime_ps": 26, "percent_of_heat": 2.4}], "heat_capacity_weighted_anharmonic_linewidth_percent_of_frequency": 6.4, "that_linewidth_without_four_phonon_scattering_percent": 1.7, "cubic_forces_at_classical_thermal_displacements_percent_of_harmonic": 26, "four_phonon_percent_of_heat_carrying_phonons_scattering": 36, "tunnelling_percent_of_conductivity": 15}, "structure": {"cell": {"a": 6.964, "c": 11.12}, "sites": [["Ga", "8b", 0, 0.2374, 0], ["Se", "8b", 0, 0.2436, 0.2167], ["S", "4a", 0, 0, 0.6353]], "relaxed_in": "r²SCAN+rVV10", "starting_structure": "a calculated one from the Alexandria database"}, "ground_state": {"method": "r²SCAN+rVV10", "program": "dft", "energy_above_hull_meV_per_atom": 54, "magnetic_order": "none"}, "notes_on_the_results": {"notes": ["The conductivity would be 86% higher without four-phonon scattering, and 2% lower in the relaxation-time approximation. The rise without four-phonon scattering is more than those collisions' share suggests, partly since it rests on modes with little other scattering, which are sampled coarsely.", "Our own correction for the longest sound waves, which phono3py's mesh samples poorly, gives 13% of the conductivity.", "The grains' walls are taken to scatter every phonon. The conductivity in grains includes 0.18 W/(m K) of tunnelling, which was calculated again with the walls' scattering added to the modes' widths. The values by axis within one grain include tunnelling.", "Tunnelling isn't calculated again for the mean values without four-phonon scattering and with one isotope of each element, but is held at 0.18 W/(m K).", "By the fitted force constants, the lowest optical mode at Γ is 53 cm⁻¹, moving the atoms mostly perpendicular to c, with 57% of its kinetic energy on Se and 43% on Ga; and the lowest mode of the waves that double the cell, at q = (1/2, 0, 1/2), is 17 cm⁻¹, moving the atoms mostly perpendicular to c, with 47% of its kinetic energy on Se, 36% on Ga and 17% on S. Under 40 cm⁻¹ the fit can be off by tens of cm⁻¹, and can hide a weak instability. A mode can be low because its atoms are heavy, so these shares needn't show which atom is held most loosely.", "At 600 K its phonons are strongly damped. Heat then also shifts their frequencies, which is left out, and can change the value by a third or more.", "A separate calculation of its harmonic spectrum, by frozen waves, found no imaginary mode at its own wavevectors.", "The remaining notes are on the crystal's structure and ground state.", "Another structure of this formula, one from OQMD in space group Cc, lies 50 meV per atom below the crystal."]}, "run_times": {"this_property": ["Drawing of randomly displaced supercells: 2 s on 4 vCPUs (Intel Xeon).", "r²SCAN+rVV10 single point, 132 runs: from 7 s (30 atoms, 9 k-points) to 31 s (50 atoms, 6 k-points) on 16 vCPUs, summing to 31 min.", "r²SCAN DFPT permittivity and Born charges with their ground state (10 atoms, 75 k-points, further k-points of its own for the field's response): 28 s on 16 vCPUs (Intel Xeon).", "phono3py and FourPhonon, phonon Boltzmann transport with three-phonon scattering and randomly sampled four-phonon processes, after a fit of force constants to given forces (10 atoms, 810 three-phonon q-points): 2.3 min on 16 vCPUs (AMD EPYC).", "Together these used 9.0 vCPU-hours."]}}